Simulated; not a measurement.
{"material": "amorphous SiO₂/largely crystalline HfO₂ with an oxide layer of 50% Ge and 50% Lu", "family": "dipole layers between amorphous silica and largely crystalline hafnia", "design": {"dopant": "Ge", "codopant": "Lu", "share": 50}, "added_cations_1e14_per_cm2": {"Ge": 3.63, "Lu": 3.63}, "method": "Learned potentials made this structure. NEP89 quenched the two films, and PET-MAD relaxed them, and then, with every mass set to 25 u, melted the middle of the stack at 5000 K, held it at 3200 K for 4.5 ps, cooled it to 1400 K in 9 ps and then to 100 K, and relaxed it. r²SCAN at 500 eV (PAW, Γ point, dipole correction) then relaxed it for up to 12 steps, towards 0.12 eV/Å. Atoms tagged 0 stayed where the potentials put them, and those tagged 2 moved as one body. The undoped stacks' and crystalline oxides' values were calculated beforehand in the DFT code, with the same PAW files. A threshold shift is the vacuum step of a blank, which is the same stack with a layer of HfO₂, less this stack's.", "check_against_measurements": "This method missed its check: for six elements, differences between mean shifts were 0.32 V off, where 0.25 was allowed and predicting no change gives 0.44. That supports a large change's direction, and not its size. The other quantities are unchecked. No measured shift was compared for Ge. No measured shift was compared for Lu.", "limits": "There is no silicon channel, gate metal or fixed charge, and the layer was put at the interface by hand. The potentials have no explicit long-range electrostatics. PET-MAD's energies favour large dipoles more than r²SCAN's do, so it probably exaggerates differences between layers. The slab's free faces can set its gap. The melt's height is fixed by an assumed volume for each oxide, which the added thickness mostly repeats.", "note": "This is one small glass. Its step scatters from glass to glass by 0.6 to 1.2 V, depending on the layer, so only the mean of many is a prediction. A state's shares are as the DFT code divides it among the atoms, and another division would give other shares.", "zero_of_the_shifts": "The blank only adds HfO₂ to HfO₂, which should shift nothing, yet its vacuum step lies 0.26 ± 0.05 V from that of the stack with no layer, for an unknown cause. So the zero of these shifts is unsure by about that much, and those from the blank were mostly more negative than the measured ones. This layer's mean shift is negative from the blank and positive from the stack with no layer, so the calculation doesn't show which way it moves a threshold.", "threshold_shift_of_all_cells_V": {"mean": -0.124, "standard_error": 0.075, "cells": 124, "mean_from_the_stack_with_no_layer": 0.142}, "r2SCAN": {"vacuum_step_hafnia_less_silica_eV": -1.763, "slab_gap_eV": 3.842, "highest_filled_state_shares": {"O": 0.91, "Si": 0.0, "Hf": 0.04, "Ge": 0.0, "Lu": 0.04}, "lowest_empty_state_shares": {"O": 0.43, "Si": 0.0, "Hf": 0.53, "Ge": 0.03, "Lu": 0.0}, "threshold_shift_V": 0.487, "largest_force_left_eV_per_angstrom": 1.326, "dopants": {"Ge": {"effective_coordination_number": 4.17, "oxygen_bond_angstrom": 1.784, "share_of_its_oxygens_on_Si": 0.31, "share_of_its_oxygens_on_Hf": 0.56}, "Lu": {"effective_coordination_number": 5.56, "oxygen_bond_angstrom": 2.21, "share_of_its_oxygens_on_Si": 0.43, "share_of_its_oxygens_on_Hf": 0.71}}, "Si_O_Si_bridges": 41, "oxygens_on_one_Si": 14, "O_O_bonds": 0}, "structure_from_the_learned_potentials": {"cell_angstrom": [10.5, 10.5, 29.0], "elements": "O O O O O O Si O Si Si Si O O O O O Si Si Si O O O O O O Si Si Si O O O Si O O O O Si O O O O Si O O O O Si Si O O Si Si O O Si O O O O O Si Si Si Si O O O Si O O O Si O O Hf O O Hf Hf Hf O O O Hf O O O O Hf O O O Hf O O Hf O O O O Hf O Hf O O Hf O O O O O O Hf Hf Hf O Hf Hf O O O Hf Hf O Hf O O O Hf O Hf O O O O O O O O Hf Hf O O Hf O Ge O O O O O Lu Ge O Lu O Ge O O Lu O Lu O O O Ge", "tags": "0100011001001011101011011001110111101000011011110111000011000001101010102222111211211221221221212221112212222111221111111222111212112121212222111111111111111111111111", "positions_angstrom": [[2.609, 7.785, 8.181], [6.318, 4.986, 11.404], [5.663, 5.964, 8.398], [4.306, 8.141, 6.233], [8.296, 1.01, 6.07], [7.261, 6.846, 12.812], [8.306, 1.513, 10.261], [8.242, 5.737, 7.393], [5.286, 4.387, 8.332], [10.37, 4.957, 11.617], [10.488, 8.053, 6.347], [6.395, 3.799, 7.323], [2.625, 1.783, 11.758], [2.153, 3.563, 5.613], [5.414, 3.478, 9.644], [1.236, 9.82, 9.37], [9.122, 0.845, 15.08], [8.825, 5.439, 5.907], [1.293, 8.252, 8.971], [3.838, 4.085, 7.67], [4.708, 0.695, 10.377], [9.797, 7.883, 14.27], [0.274, 1.742, 5.903], [7.435, 2.508, 11.211], [4.903, 6.58, 14.233], [6.728, 1.001, 6.4], [0.624, 3.317, 6.147], [3.386, 6.278, 13.822], [7.497, 6.864, 9.842], [9.64, 0.626, 10.667], [6.477, 1.127, 8.028], [5.779, 0.261, 9.228], [10.266, 0.462, 13.912], [7.234, 0.243, 10.034], [5.006, 2.746, 12.077], [6.797, 8.0, 7.417], [0.142, 3.254, 9.183], [1.538, 8.068, 5.829], [9.853, 0.628, 8.098], [2.889, 5.972, 6.158], [6.051, 10.086, 5.976], [1.629, 7.496, 11.936], [1.075, 1.96, 9.507], [4.785, 4.361, 5.253], [4.398, 0.48, 13.136], [0.498, 4.47, 10.201], [4.159, 1.371, 11.774], [0.25, 0.577, 9.46], [9.567, 6.902, 5.609], [9.072, 2.744, 9.354], [4.14, 0.837, 14.703], [7.464, 6.118, 11.337], [9.976, 4.324, 5.577], [4.895, 9.647, 8.298], [7.15, 6.618, 8.21], [6.222, 2.207, 5.416], [1.29, 8.904, 12.667], [1.36, 7.493, 10.364], [7.487, 4.775, 5.144], [0.604, 3.731, 7.702], [3.409, 4.463, 6.136], [5.507, 8.925, 6.979], [6.265, 3.812, 5.702], [6.098, 3.426, 11.12], [8.873, 5.372, 11.347], [0.049, 7.833, 7.999], [7.286, 4.791, 20.107], [2.859, 7.511, 6.598], [6.253, 4.335, 14.158], [9.984, 9.557, 5.998], [3.823, 9.982, 15.508], [9.77, 0.587, 6.491], [8.928, 3.59, 21.842], [1.935, 8.841, 21.849], [7.178, 10.254, 22.327], [3.678, 1.195, 23.856], [3.884, 2.175, 19.646], [0.164, 6.03, 18.431], [1.934, 3.356, 19.709], [5.43, 2.342, 23.43], [4.179, 4.011, 16.173], [2.805, 1.854, 14.901], [3.683, 8.886, 23.807], [9.041, 8.68, 19.696], [1.942, 7.139, 18.236], [1.931, 6.119, 22.039], [7.181, 6.445, 23.851], [7.235, 2.277, 19.532], [7.18, 5.004, 22.326], [1.93, 3.591, 21.845], [7.117, 6.648, 15.985], [5.433, 3.588, 21.843], [3.679, 10.254, 22.331], [9.088, 4.434, 17.983], [8.93, 8.838, 21.845], [7.142, 5.684, 17.929], [0.181, 6.445, 23.854], [5.428, 0.867, 22.042], [7.18, 1.196, 23.852], [0.124, 2.221, 19.397], [9.02, 3.568, 15.851], [10.424, 6.574, 16.569], [8.929, 2.342, 23.427], [3.681, 3.636, 23.801], [5.963, 7.16, 18.818], [1.932, 7.59, 23.431], [1.93, 0.868, 22.041], [0.179, 1.196, 23.854], [3.682, 6.443, 23.852], [2.31, 1.814, 17.861], [0.944, 9.365, 15.77], [3.554, 4.711, 20.211], [0.18, 10.255, 22.33], [3.68, 5.004, 22.325], [2.394, 3.268, 16.393], [9.355, 9.484, 17.944], [5.601, 3.368, 19.794], [3.898, 6.207, 18.566], [4.151, 7.284, 16.968], [2.722, 4.78, 13.808], [0.25, 4.67, 20.158], [5.431, 7.591, 23.427], [1.93, 2.341, 23.429], [0.179, 8.887, 23.805], [5.395, 8.895, 19.658], [3.518, 10.094, 20.257], [7.052, 3.8, 16.656], [8.93, 0.866, 22.039], [1.89, 8.539, 19.786], [5.428, 8.839, 21.842], [2.775, 8.52, 16.305], [7.223, 9.586, 20.157], [5.431, 6.116, 22.037], [0.241, 9.958, 20.144], [7.177, 8.887, 23.802], [5.352, 4.713, 18.349], [7.18, 3.638, 23.803], [5.008, 10.316, 18.244], [0.177, 3.638, 23.8], [0.18, 5.006, 22.327], [8.931, 7.591, 23.43], [8.931, 6.118, 22.04], [0.168, 7.406, 19.968], [8.92, 3.335, 19.735], [1.943, 4.524, 18.053], [0.317, 9.287, 14.099], [8.345, 10.013, 15.432], [0.687, 3.849, 15.552], [2.356, 7.106, 14.844], [9.892, 1.558, 16.41], [5.395, 1.707, 15.309], [1.813, 2.91, 13.236], [6.616, 6.068, 14.311], [8.855, 5.111, 14.719], [8.867, 8.143, 16.232], [8.636, 6.999, 18.49], [5.715, 3.414, 15.54], [2.26, 9.796, 18.121], [0.586, 6.281, 12.34], [0.326, 5.88, 14.575], [3.101, 6.978, 12.348], [0.318, 0.503, 17.997], [3.729, 7.597, 20.002], [0.063, 3.873, 12.76], [8.338, 2.184, 14.611], [3.537, 0.621, 18.724]]}, "structure_after_r2SCAN": {"cell_angstrom": [10.5, 10.5, 29.0], "elements": "O O O O O O Si O Si Si Si O O O O O Si Si Si O O O O O O Si Si Si O O O Si O O O O Si O O O O Si O O O O Si Si O O Si Si O O Si O O O O O Si Si Si Si O O O Si O O O Si O O Hf O O Hf Hf Hf O O O Hf O O O O Hf O O O Hf O O Hf O O O O Hf O Hf O O Hf O O O O O O Hf Hf Hf O Hf Hf O O O Hf Hf O Hf O O O Hf O Hf O O O O O O O O Hf Hf O O Hf O Ge O O O O O Lu Ge O Lu O Ge O O Lu O Lu O O O Ge", "tags": "0100011001001011101011011001110111101000011011110111000011000001101010102222111211211221221221212221112212222111221111111222111212112121212222111111111111111111111111", "positions_angstrom": [[2.609, 7.785, 8.181], [6.276, 4.982, 11.39], [5.663, 5.964, 8.398], [4.306, 8.141, 6.233], [8.296, 1.01, 6.07], [7.395, 6.732, 12.803], [8.238, 1.523, 10.278], [8.242, 5.737, 7.393], [5.286, 4.387, 8.332], [10.398, 4.751, 11.572], [10.488, 8.053, 6.347], [6.395, 3.799, 7.323], [2.484, 1.439, 11.82], [2.153, 3.563, 5.613], [5.407, 3.47, 9.625], [1.14, 9.734, 9.481], [9.203, 0.402, 14.968], [8.825, 5.439, 5.907], [1.289, 8.193, 8.995], [3.838, 4.085, 7.67], [4.599, 0.811, 10.201], [10.142, 7.555, 14.257], [0.274, 1.742, 5.903], [7.348, 2.504, 11.227], [5.014, 6.339, 14.195], [6.728, 1.001, 6.4], [0.624, 3.317, 6.147], [3.491, 6.008, 13.856], [7.566, 6.792, 9.839], [9.585, 0.641, 10.697], [6.477, 1.127, 8.028], [5.743, 0.282, 9.199], [10.463, 0.078, 13.828], [7.17, 0.248, 10.056], [4.813, 2.761, 11.995], [6.797, 8.0, 7.417], [0.112, 3.207, 9.148], [1.538, 8.068, 5.829], [9.853, 0.628, 8.098], [2.889, 5.972, 6.158], [6.051, 10.086, 5.976], [1.779, 7.159, 11.868], [1.035, 1.914, 9.515], [4.785, 4.361, 5.253], [4.617, 0.29, 12.82], [0.499, 4.447, 10.107], [4.072, 1.327, 11.66], [0.201, 0.534, 9.484], [9.567, 6.902, 5.609], [9.027, 2.727, 9.358], [4.428, 0.599, 14.393], [7.522, 6.01, 11.308], [9.976, 4.324, 5.577], [4.895, 9.647, 8.298], [7.15, 6.618, 8.21], [6.222, 2.207, 5.416], [1.572, 8.606, 12.596], [1.448, 7.314, 10.317], [7.487, 4.775, 5.144], [0.604, 3.731, 7.702], [3.409, 4.463, 6.136], [5.507, 8.925, 6.979], [6.265, 3.812, 5.702], [6.004, 3.419, 11.128], [8.875, 5.16, 11.37], [0.049, 7.833, 7.999], [7.636, 4.336, 19.898], [2.859, 7.511, 6.598], [6.517, 4.114, 13.982], [9.984, 9.557, 5.998], [4.284, 9.714, 15.187], [9.77, 0.587, 6.491], [9.274, 3.133, 21.611], [2.281, 8.384, 21.618], [7.524, 9.797, 22.096], [4.024, 0.738, 23.625], [4.227, 1.763, 19.418], [0.465, 5.58, 18.301], [2.274, 2.9, 19.413], [5.776, 1.884, 23.199], [4.548, 3.672, 16.068], [3.043, 1.515, 14.633], [4.03, 8.429, 23.576], [9.382, 8.28, 19.474], [2.31, 6.448, 18.368], [2.277, 5.662, 21.808], [7.527, 5.988, 23.62], [7.59, 1.828, 19.312], [7.526, 4.547, 22.094], [2.277, 3.134, 21.613], [7.302, 6.306, 15.862], [5.779, 3.131, 21.612], [4.025, 9.796, 22.099], [9.403, 3.982, 17.794], [9.276, 8.382, 21.614], [7.474, 5.235, 17.794], [0.528, 5.988, 23.622], [5.775, 0.41, 21.81], [7.526, 0.739, 23.62], [0.476, 1.752, 19.131], [9.263, 3.134, 15.718], [10.807, 6.23, 16.472], [9.275, 1.885, 23.196], [4.027, 3.179, 23.57], [6.306, 6.764, 18.612], [2.278, 7.133, 23.2], [2.276, 0.411, 21.81], [0.526, 0.739, 23.623], [4.028, 5.986, 23.621], [2.704, 1.38, 17.553], [1.366, 9.28, 15.659], [3.83, 4.29, 19.963], [0.526, 9.798, 22.098], [4.027, 4.547, 22.094], [2.701, 3.022, 16.004], [9.692, 9.041, 17.704], [5.961, 2.894, 19.574], [4.294, 5.831, 18.454], [4.346, 7.005, 16.875], [2.737, 4.598, 14.295], [0.558, 4.194, 19.964], [5.777, 7.134, 23.196], [2.276, 1.884, 23.198], [0.525, 8.43, 23.574], [5.736, 8.512, 19.413], [3.862, 9.708, 20.017], [7.318, 3.394, 16.493], [9.276, 0.408, 21.808], [2.227, 8.062, 19.598], [5.774, 8.382, 21.611], [3.22, 8.351, 16.069], [7.559, 9.191, 19.944], [5.777, 5.659, 21.806], [0.587, 9.531, 19.897], [7.524, 8.43, 23.57], [5.7, 4.307, 18.218], [7.526, 3.181, 23.572], [5.332, 9.909, 17.967], [0.523, 3.181, 23.569], [0.526, 4.549, 22.095], [9.277, 7.134, 23.199], [9.277, 5.661, 21.808], [0.445, 6.998, 19.803], [9.298, 2.85, 19.52], [2.063, 3.974, 17.744], [0.663, 8.928, 14.071], [8.442, 9.552, 15.224], [0.83, 3.183, 15.253], [2.521, 7.061, 14.692], [9.92, 1.062, 16.329], [5.701, 1.438, 14.975], [1.234, 1.957, 13.273], [6.718, 5.863, 14.21], [9.166, 4.77, 14.755], [9.083, 7.698, 16.099], [8.933, 6.578, 18.32], [6.016, 3.112, 15.328], [2.616, 9.301, 17.92], [0.645, 6.041, 12.294], [0.631, 5.464, 14.508], [3.182, 6.443, 12.274], [0.7, 0.026, 17.691], [4.13, 7.237, 19.861], [0.18, 3.572, 12.603], [8.576, 1.784, 14.394], [3.87, 0.224, 18.466]]}, "run_times": ["melt and quench of 2 cells with the learned potential PET-MAD, 64 runs (166 atoms): 2,081 to 5,269 s each on 4 vCPUs (AMD EPYC, Intel Xeon).", "r²SCAN relaxation, 128 runs (166 atoms): 111 to 739 s each on 16 vCPUs (AMD EPYC, Intel Xeon).", "HSE06 single point, 4 runs (166 atoms): 415 to 2,049 s each on 16 vCPUs (AMD EPYC, Intel Xeon)."]}